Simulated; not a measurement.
{"formula": "Eu2BiH", "space_group": "P4/nmm", "property": "band gap", "method": {"name": "HSE06, without phonons or spin–orbit coupling", "program": "our DFT code", "known_error": "In our tests on three rock-salt chalcogenides of divalent europium, HSE06's gap was 1 to 1.5 eV narrower than the measured one, and we have no test on its other compounds."}, "notes": ["The least direct gap is taken within one spin.", "With divalent europium this gap depends on the code: VASP's is usually about 0.3 eV narrower than our DFT code's.", "Spin–orbit coupling, which is left out, may narrow or close this gap.", "In our tests on 266 insulators with bismuth, it took 0.45 eV off the gap in the median, and up to 1.7.", "HSE06 with spin–orbit coupling isn't set up here for magnets.", "The remaining notes are on the crystal's structure and ground state.", "r²SCAN can make the volume of a compound of divalent Eu 5% too small."], "caution": "The crystal's structure or ground state is in some doubt; see the notes after the results.", "structure": {"origin_choice": 2, "cell": {"a": 4.742, "c": 9.047}, "sites": [["Eu", "2a", 0.75, 0.25, 0], ["Eu", "2c", 0.25, 0.25, 0.3489], ["Bi", "2c", 0.25, 0.25, 0.7197], ["H", "2c", 0.25, 0.25, 0.0835]], "relaxed_in": "r²SCAN+rVV10", "starting_structure": "a guess, made by putting other elements into another crystal's structure, and relaxing or resizing it with learned potentials"}, "values": {"band_gap_eV": 0.28, "gap_type": "indirect", "valence_top_at": "Γ", "conduction_bottom_at": "M", "least_direct_gap_eV": 0.55, "least_direct_gap_at": "Γ", "band_gap_with_spin_orbit_eV": null}, "ground_state": {"method": "r²SCAN+rVV10", "program": "our DFT code", "energy_above_hull_meV_per_atom": 0, "band_gap_eV": 0.0, "band_gap_with_spin_orbit_eV": 0.0, "magnetic_order": "ferromagnetic"}, "notes_on_the_results": {"notes": ["Both edges belong to the majority spin.", "The remaining notes are on the crystal's structure and ground state.", "r²SCAN puts europium's filled 4f states too high, which often closes a gap, and then makes its magnetic order unreliable. In that functional the crystal's electrons nearly fill whole bands, so the real one may well be a semiconductor.", "Spin–orbit coupling takes the ground state's density of states at the Fermi level from 0.35 to 0.91 per eV per atom. So large a change may come from a sharp peak, and is then unreliable.", "r²SCAN+rVV10 can choose the wrong magnetic order in a metal."]}, "run_times": {"this_property": ["Our DFT code, HSE06 single point with band energies, 3 runs (8 atoms, 64 k-points, spin-polarised): from 54 s (bands at 8 k-points) to 1.7 min (bands at 3 k-points) on 16 vCPUs (Intel Xeon), summing to 3.7 min.", "Our DFT code, PBEsol+U single point, 2 runs (8 atoms, 18 k-points, spin-polarised): 8 to 9 s each on 4 vCPUs (Intel Xeon).", "Our DFT code, PBEsol+U search for the lowest filling of the orbitals (8 atoms, 18 k-points, spin-polarised, light settings): 18 s on 4 vCPUs (Intel Xeon).", "Together these used 62 vCPU-minutes."]}}